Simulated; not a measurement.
{"formula": "CaZnGeO4", "space_group": "Cmcm", "property": "lattice thermal conductivity", "of": {"temperature_K": 600}, "method": {"name": "the phonons' Boltzmann equation with three-phonon, four-phonon and isotope scattering, and wave-like tunnelling between branches, on forces from r²SCAN", "program": "The DFT code, phono3py 4.13 and FourPhonon 1.3, with our own scripts for the force constants", "known_error": "In our test of r²SCAN near 300 K on 7 crystals with such strongly damped phonons, it was typically a factor of 1.4 from the measured value, and mostly too low."}, "notes": ["The crystal is taken as perfectly ordered, and any mixing of its elements on one kind of site, as in a solid solution, would usually lower the conductivity, and greatly if their masses differ widely.", "The conductivity is a mean over directions, for the perfect lattice as it is at 0 K, whether or not that survives to this temperature.", "The force constants were fitted to the forces in 100 randomly displaced supercells, with Born charges found by perturbation theory with r²SCAN.", "The strongest bonds set the cubic forces' share, which says little of a loosely held atom.", "The carriers' medians are weighted by the heat that each mode carries, and that of the free path needn't be the product of the other two. These medians follow whichever modes still carry the heat, so more scattering can raise them.", "The carriers' speed along a direction is only its part that way, and the figures that name no direction are of the mean.", "Branches are counted from the lowest at each wavevector.", "The phonons' mesh has 630 wavevectors, and a listed mode's share of the heat is that of all its equivalent wavevectors together. The modes nearest Γ also stand for the longer waves that the mesh misses, so their shares, and those of the lowest frequencies, depend on the mesh.", "Tunnelling between branches is in the conductivity, and is left out of the shares of the heat and of the medians.", "An element's sites are numbered in the order in which the structure lists them.", "Wavevectors q are in the reciprocal axes of the conventional cell. After ≡ comes the shortest equivalent one.", "The remaining notes are on the crystal's structure and ground state.", "The gap in r²SCAN is typically 20 to 30% too narrow, by our tests."], "caution": "Some of these results are doubtful; see the notes after them.", "values": {"conductivity_W_per_m_K": 5.6, "conductivity_by_axis_W_per_m_K": {"a": 4.4, "b": 3.8, "c": 8.6}, "isotopically_pure_conductivity_W_per_m_K": 5.6, "conductivity_in_100_nm_grains_W_per_m_K": 4.5, "conductivity_by_axis_within_one_100_nm_grain_W_per_m_K": {"a": 3.4, "b": 3.1, "c": 7.1}, "frequency_below_which_heat_is_carried_in_100_nm_grains_cm-1": {"50%": 83, "90%": 220}, "percent_of_heat_by_the_lowest_three_branches_in_100_nm_grains": 58, "lattice_thermal_diffusivity_mm2_per_s": 1.9, "isochoric_heat_capacity_MJ_per_m3_K": 2.99, "heat_carriers": {"median_free_path_nm": 15, "median_speed_km_per_s": 3.3, "median_lifetime_ps": 4.2, "percent_of_heat_capacity_that_carries_half_the_heat": 1.5}, "heat_carriers_along_the_best_direction": {"median_speed_km_per_s": 3.2, "median_lifetime_ps": 3.5, "percent_of_heat_capacity_that_carries_half_the_heat": 1.2}, "heat_carriers_along_the_worst_direction": {"median_speed_km_per_s": 2.5, "median_lifetime_ps": 5.8, "percent_of_heat_capacity_that_carries_half_the_heat": 0.42}, "frequency_below_which_heat_is_carried_cm-1": {"50%": 72, "90%": 204}, "percent_of_heat_by_frequency_cm-1": {"0 to 50": 21, "50 to 100": 47, "100 to 150": 13, "150 to 200": 9, "200 to 250": 5, "250 to 300": 2, "over 300": 4}, "percent_of_heat_by_branch": {"1": 23, "2": 25, "3": 17, "4": 4, "5": 3, "6": 2, "7 to 42": 25}, "modes_that_carry_the_most_heat": [{"branch": 3, "at": "q = (0, 0, 1/7)", "equivalent_wavevectors": 2, "frequency_cm-1": 57, "speed_km_per_s": 7.5, "lifetime_ps": 14, "percent_of_heat": 2.4}, {"branch": 3, "at": "q = (1/9, 0, 1/7)", "equivalent_wavevectors": 4, "frequency_cm-1": 63, "speed_km_per_s": 6.8, "lifetime_ps": 9.0, "percent_of_heat": 1.9}, {"branch": 2, "at": "q = (1/9, 1/5, 1/7)", "equivalent_wavevectors": 8, "frequency_cm-1": 46, "speed_km_per_s": 3.9, "lifetime_ps": 13, "percent_of_heat": 1.7}, {"branch": 1, "at": "q = (1/9, 1/5, 1/7)", "equivalent_wavevectors": 8, "frequency_cm-1": 43, "speed_km_per_s": 4.0, "lifetime_ps": 12, "percent_of_heat": 1.7}, {"branch": 3, "at": "q = (1/9, 0, 0)", "equivalent_wavevectors": 2, "frequency_cm-1": 40, "speed_km_per_s": 6.4, "lifetime_ps": 17, "percent_of_heat": 1.6}, {"branch": 3, "at": "q = (1/9, 1/5, 0)", "equivalent_wavevectors": 4, "frequency_cm-1": 57, "speed_km_per_s": 6.0, "lifetime_ps": 9.5, "percent_of_heat": 1.6}, {"branch": 2, "at": "q = (0, 1/5, 1/7)", "equivalent_wavevectors": 4, "frequency_cm-1": 43, "speed_km_per_s": 4.1, "lifetime_ps": 19, "percent_of_heat": 1.5}, {"branch": 3, "at": "q = (1/9, 1/5, 1/7)", "equivalent_wavevectors": 8, "frequency_cm-1": 70, "speed_km_per_s": 5.8, "lifetime_ps": 5.2, "percent_of_heat": 1.5}], "heat_capacity_weighted_anharmonic_linewidth_percent_of_frequency": 4.2, "cubic_forces_at_classical_thermal_displacements_percent_of_harmonic": 24, "four_phonon_percent_of_heat_carrying_phonons_scattering": 11, "tunnelling_percent_of_conductivity": 11}, "structure": {"cell": {"a": 6.075, "b": 9.252, "c": 6.37}, "sites": [["Ca", "4a", 0, 0, 0], ["Zn", "4c", 0, 0.3435, 0.25], ["Ge", "4c", 0, 0.6414, 0.25], ["O", "8f", 0, 0.2516, 0.5232], ["O", "8g", 0.2205, 0.5146, 0.25]], "relaxed_in": "r²SCAN", "starting_structure": "a calculated one from the Alexandria database"}, "ground_state": {"method": "r²SCAN", "program": "dft", "energy_above_hull_meV_per_atom": 36, "magnetic_order": "none"}, "notes_on_the_results": {"notes": ["The conductivity would be 12% higher without four-phonon scattering, and 1% lower in the relaxation-time approximation.", "Our own correction for the longest sound waves, which phono3py's mesh samples poorly, gives 9% of the conductivity.", "The grains' walls are taken to scatter every phonon. The conductivity in grains includes 0.59 W/(m K) of tunnelling, which was calculated again with the walls' scattering added to the modes' widths. The values by axis within one grain include tunnelling.", "Tunnelling isn't calculated again for the mean values without four-phonon scattering and with one isotope of each element, but is held at 0.59 W/(m K).", "By the fitted force constants, the lowest optical mode at Γ is 55 cm⁻¹, moving the atoms mostly along c, with 49% of its kinetic energy on Zn, 33% on Ge and 18% on O (18% on O1); and the lowest mode of the waves that double the cell, at the zone-boundary point q = (1, 0, 0) ≡ (0, 1, 0), is 29 cm⁻¹, moving the atoms mostly along c, with 38% of its kinetic energy on Zn, 31% on Ge and 24% on O (17% on O1). Under 40 cm⁻¹ the fit can be off by tens of cm⁻¹, and can hide a weak instability. A mode can be low because its atoms are heavy, so these shares needn't show which atom is held most loosely.", "At 600 K its phonons are strongly damped. Heat then also shifts their frequencies, which is left out, and can change the value by a third or more.", "A separate calculation of its harmonic spectrum, by frozen waves, found no imaginary mode at its own wavevectors."]}, "run_times": {"this_property": ["Drawing of randomly displaced supercells: 2 s on 4 vCPUs (AMD EPYC).", "r²SCAN single point, 60 runs: from 13 s (56 atoms, 4 k-points) to 28 s (70 atoms, 4 k-points) on 4 vCPUs (AMD EPYC), summing to 19 min.", "r²SCAN single point, 44 runs: from 6 s (56 atoms, 2×2×2 k-mesh) to 13 s (70 atoms, 2×2×2 k-mesh) on 16 vCPUs (AMD EPYC), summing to 7.1 min.", "r²SCAN DFPT permittivity and Born charges with their ground state (14 atoms, 48 k-points, further k-points of its own for the field's response): 17 s on 16 vCPUs (AMD EPYC).", "phono3py and FourPhonon, phonon Boltzmann transport with three-phonon scattering and randomly sampled four-phonon processes, after a fit of force constants to given forces (14 atoms, 630 three-phonon q-points): 6.5 min on 16 vCPUs (AMD EPYC).", "Together these used 5.0 vCPU-hours."]}}